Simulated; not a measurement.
{"formula": "PtV2S6", "space_group": "C2/m", "property": "electric field gradients and quadrupole couplings", "method": {"name": "r²SCAN+rVV10", "program": "dft", "known_error": "In our tests on 74 crystals, none a known magnet or with a U, 83 quadrupole couplings lay typically 10% from the measured ones, but small ones can be far off, and in four salts with nearly degenerate d orbitals Fe's Mössbauer splittings were mostly 1.6 to 3 times too large."}, "notes": ["The gradients are for atoms at rest. Vzz is the tensor's principal value of largest size. A coupling is the size of eQVzz/h, for the isotope's tabulated quadrupole moment Q (Stone, IAEA, INDC(NDS)-0833, 2021). A site's number counts its element's sites in the structure's order.", "Spin–orbit coupling is left out, which can move the gradients at and beside Pt. In our tests it moved some heavy elements' by next to nothing, and Bi's in Bi₂Se₃ by over half.", "The gradients are those of the magnetic state, whose order, uneven filling of the orbitals or slight distortion can give a site a gradient or an asymmetry that the structure's symmetry forbids. Where it makes a site's atoms differ, the largest is given. An NQR line leaves out the hyperfine field of that order, which would split it.", "The remaining notes are on the crystal's structure and ground state.", "Without a U, r²SCAN+rVV10 can turn an insulating sulfide or selenide with moments into a metal, as r²SCAN did GaV₄S₈ in our tests, though most such metals had no gap in HSE06 either.", "r²SCAN+rVV10 can give a metal moments that are too large, or that the real one lacks, and can choose the wrong order."], "caution": "Some of these results are doubtful; see the notes after them.", "structure": {"cell": {"a": 12.336, "b": 3.363, "c": 8.059, "beta": 104.21}, "sites": [["Pt", "2a", 0, 0, 0], ["V", "4i", 0.3195, 0, 0.6447], ["S", "4i", 0.0372, 0, 0.3039], ["S", "4i", 0.3147, 0, 0.357], ["S", "4i", 0.3603, 0, 0.9573]], "relaxed_in": "r²SCAN+rVV10", "starting_structure": "a calculated one from the Alexandria database"}, "values": {"sites": {"Pt": {"Vzz_1e21_V_per_m2": null}, "V": {"Vzz_1e21_V_per_m2": 4.31, "asymmetry": 0.6, "Vzz_axis": "along b", "isotope": "51V", "quadrupole_coupling_size_MHz": 5.42, "highest_NQR_line_MHz": 1.12}, "S1": {"Vzz_1e21_V_per_m2": 7.29, "asymmetry": 0.32, "isotope": "33S", "quadrupole_coupling_size_MHz": 12.2, "highest_NQR_line_MHz": 6.23}, "S2": {"Vzz_1e21_V_per_m2": -2.13, "asymmetry": 0.44, "isotope": "33S", "quadrupole_coupling_size_MHz": 3.57, "highest_NQR_line_MHz": 1.84}, "S3": {"Vzz_1e21_V_per_m2": -9.17, "asymmetry": 0.24, "isotope": "33S", "quadrupole_coupling_size_MHz": 15.4, "highest_NQR_line_MHz": 7.77}}}, "ground_state": {"method": "r²SCAN+rVV10", "program": "dft", "energy_above_hull_meV_per_atom": 50, "magnetic_order": "antiferromagnetic"}, "notes_on_the_results": {"notes": ["In 10²¹ V/m², Vzz comes out as −4.34 (asymmetry 0.95) at Pt. That isn't given as a value, since it's what is left of large parts that cancel, on which our codes have disagreed.", "By Löwdin's projections, V's d orbitals hold 3.69 electrons, and dxy + dx²−y² − (dxz + dyz)/2 − dz² is +0.21, with z along the axis of Vzz. These counts move charge from anions to cations, so they compare only between sites with like neighbours, and to about 0.03 electron. A positive imbalance makes Vzz more positive, but uneven p orbitals, which aren't counted, often outweigh it.", "At S1, S2 and S3, a coarser mesh of k-points may change the gradient by up to a quarter, or by 0.04 × 10²¹ V/m² where it is small.", "Where the asymmetry is near 1, Vzz's sign and axis say little."]}, "run_times": {"this_property": ["r²SCAN+rVV10 single point with electric field gradients, 2 runs (18 atoms, spin-polarised): 1.8 min (320 k-points) and 2.6 min (576 k-points) on 16 vCPUs (Intel Xeon).", "r²SCAN+rVV10 single point (18 atoms, 320 k-points, spin-polarised): 2.6 min on 16 vCPUs (Intel Xeon).", "Together these used 1.9 vCPU-hours."]}}